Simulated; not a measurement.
{"formula": "Ba3(CN2)2", "space_group": "Immm", "property": "optical response and colour of a metal", "method": {"name": "r²SCAN", "program": "dft", "known_error": "In our tests on 21 metals, its reflectance near 633 nm missed the measured one by 4 percentage points in the median, but by 19 to 28 in copper, TiN and AuAl₂, and in an earlier test by 38 in VN."}, "notes": ["The spectrum is that of independent particles, without local fields or spin–orbit coupling. The free electrons' damping isn't calculated, but taken as 0.1 eV. The transitions between bands are smeared by 0.1 eV, and their lifetimes, which would smooth peaks and dips, are left out.", "A reflectance is a flat surface's at normal incidence, and the colour is that of its mirror reflection in daylight. They and ε are means over polarisations. The film is free-standing and has that mean ε, and the sunlight is AM1.5G. The sphere is far smaller than the wavelength, and a value for a range is a mean over photon energy."], "caution": "Some of these results are doubtful; see the notes after them.", "structure": {"cell": {"a": 4.163, "b": 7.116, "c": 11.616}, "sites": [["Ba", "2a", 0, 0, 0], ["Ba", "4j", 0.5, 0, 0.3018], ["C", "4h", 0, 0.2282, 0.5], ["N", "8l", 0, 0.2455, 0.3932]], "relaxed_in": "r²SCAN", "starting_structure": "a calculated one from the Alexandria database"}, "values": {"unscreened_plasma_energy_of_free_electrons_eV": null, "polarisation_of_plasmon_and_onset": "none, as they are those of the mean ε", "lowest_plasmon_eV": null, "interband_onset_eV": null, "reflectance_percent": {"450 nm": 21, "550 nm": 31, "633 nm": 37, "650 nm": 38}, "permittivity_at_633_nm": {"ε1": -1.9, "ε2": 8.6}, "interband_ε2": {"0.5 eV": 18, "0.75 eV": 13, "1 eV": 9.6, "1.25 eV": 13, "1.5 eV": 9.0, "2 eV": 7.9, "3 eV": 1.5, "5 eV": 1.8}, "plasmonic_quality_−ε1/ε2_at_633_nm": 0.22, "colour_CIELAB": {"L*": 64, "a*": -2, "b*": 15, "C*": 15}, "sunlight_absorbed_by_an_opaque_piece_percent": 61, "daylight_through_a_10_nm_film_percent": 65, "width_of_hyperbolic_range_eV": 0.41, "absorption_of_a_small_sphere_in_water_um2_per_um3": {"400 to 700 nm": 27, "700 to 1350 nm": 19}, "mean_interband_ε2_from_800_to_2500_nm": 12}, "ground_state": {"method": "r²SCAN", "program": "dft", "energy_above_hull_meV_per_atom": 37, "magnetic_order": "none"}, "notes_on_the_results": {"notes": ["In this method it is a semimetal, whose few free carriers depend on how the Fermi level is smeared. Their plasma energy comes out about 1.4 eV (1.5 along a, 1.6 along b and 1.0 along c), which is too rough to count as a value, and the plasmon gets none either.", "Up to 8 eV, the mean ε₂ of the transitions between bands has a local peak of 4.9 at 6.6 eV. It is already over 1 at 0.3 eV, the lowest energy that is looked at, so no onset is given. But it falls under 1 higher up. Counting only energies below 5 eV, it stays there longest from 3.24 eV, and that stretch ends at 4.50 eV.", "At 633 nm, by axis, ε is 1.4 + 2.5i along a, −0.84 + 1.3i along b and −6.3 + 22i along c. Depending on the polarisation, it reflects 14% along a, 37% along b and 61% along c, a contrast of 47 points.", "Between 0.5 and 5 eV, a small sphere of it in water absorbs with its most prominent peak at 2.59 eV, where its cross-section for each volume is 80 μm² per μm³ and ε is −3.4 + 1.3i for the polarisation that absorbs most. The sphere's plasmon needs ε₁ near −3.5 and a small ε₂.", "From 2.37 eV to 2.78 eV the crystal is hyperbolic: ε₁ is negative for one polarisation and positive for another, and in both larger in size than ε₂. The loss matters least at 2.68 eV, where ε is 2.0 + 1.7i along a, 1.5 + 0.83i along b and −2.1 + 1.2i along c. Its lower end is set by the positive ε₁, and just beyond it ε is 0.77 + 0.79i along b. Its upper end is set by the negative ε₁, and just beyond it ε is −1.2 + 1.3i along c.", "The remaining notes are on the crystal's structure and ground state.", "The ground state's bands, in r²SCAN, touch or overlap only slightly, and that functional can close a real gap."]}, "run_times": {"this_property": ["r²SCAN single point with independent-particle optics (9 atoms, 432 k-points, 96 bands, k·p interpolation between the k-points): 60 s on 4 vCPUs (AMD EPYC)."]}}